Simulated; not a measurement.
{"formula": "Sr2NiRhO5", "space_group": "Cc", "property": "magnetic ground state among collinear orders", "method": {"name": "r²SCAN+U (U = 2.4 eV on Ni)", "program": "dft", "known_error": "On oxides and halides with a U in our tests, it told rightly whether a magnet has a net moment or is an antiferromagnet in 158 of 184, missed measured ordered moments by 0.3 μB on average, and gave an order to 10 of 11 that really have none. Its competing phases and elements may have used any of our builds. Put on one zero, their energies agreed within 0.13 meV per atom in nine of ten, but about one magnetic run in fifty ended in another state."}, "notes": ["The moments are spins alone, and a site's is that within a sphere whose radius is about 0.4 of its atom's shortest bond. That holds only a third to three quarters of a 4d or 5d ion's spin.", "A label such as O3 counts that element's sites, in the structure's order.", "With a U, an order of the d orbitals can distort a crystal far more than it really does."], "caution": "Some of these results are doubtful; see the notes after them.", "values": {"magnetic_order": "antiferromagnetic", "kind_of_order_is_decided_in_this_method": true, "net_moment_μB_per_formula_unit": 0.0, "site_moments_μB": {"Ni": [1.67, -1.67], "Rh": [0.42, -0.42], "O3": [0.22, -0.22], "O1": [0.07, -0.07], "O4": [0.1, -0.1], "O2": [0.1, -0.1], "O5": [0.11, -0.11]}, "list_of_orders": [{"order": "the ground state's order (spins opposed in none of the Ni–Rh pairs at 2.97 Å, none at 4.47 Å, all of the Ni–Ni pairs at 5.33 Å and all of the Rh–Rh pairs at 5.57 Å)", "energy_meV_per_magnetic_atom": -2.2}, {"order": "spins opposed in none of the Ni–Rh pairs at 2.97 Å, none at 4.47 Å, half of the Ni–Ni pairs at 5.33 Å and half of the Rh–Rh pairs at 5.57 Å", "energy_meV_per_magnetic_atom": -1.1}, {"order": "parallel spins", "energy_meV_per_magnetic_atom": 0}, {"order": "spins opposed in none of the Ni–Rh pairs at 2.97 Å, all at 4.47 Å, all of the Ni–Ni pairs at 5.33 Å and none of the Rh–Rh pairs at 5.57 Å", "energy_meV_per_magnetic_atom": 2.6}, {"order": "Ni opposed to Rh (spins opposed in all of the Ni–Rh pairs at 2.97 Å, all at 4.47 Å, none of the Ni–Ni pairs at 5.33 Å and none of the Rh–Rh pairs at 5.57 Å)", "energy_meV_per_magnetic_atom": 32}]}, "structure": {"cell": {"a": 3.28, "b": 13.552, "c": 10.466, "beta": 90.38}, "sites": [["Sr", "4a", 0, 0.1002, 0], ["Sr", "4a", 0.0013, 0.1394, 0.3716], ["Ni", "4a", 0.0118, 0.4624, 0.2231], ["Rh", "4a", 0.0117, 0.2122, 0.6532], ["O", "4a", 0.0023, 0.2782, 0.034], ["O", "4a", 0.0074, 0.3616, 0.6788], ["O", "4a", 0.0153, 0.0659, 0.6278], ["O", "4a", 0.0207, 0.3103, 0.2724], ["O", "4a", 0.4933, 0.004, 0.3929]], "relaxed_in": "r²SCAN+U (U = 2.4 eV on Ni)", "starting_structure": "a calculated one from the Alexandria database"}, "ground_state": {"method": "r²SCAN+U", "program": "dft", "energy_above_hull_meV_per_atom": 107}, "notes_on_the_results": {"notes": ["By their coarse meshes of k-points, the list's energies can be several meV off.", "The crystal's relaxation began in space group Cmc2_1 with 18 atoms in the primitive cell, and didn't keep that symmetry.", "Spins are parallel out to 4.47 Å, and opposed in all of the Ni–Ni pairs at 5.33 Å and in none of the Ni–Rh pairs at 5.51 Å. The spins form (010) layers 1.0 to 2.4 Å apart, two up and two down. The pairs that O bridges at over 140° are Ni–O–Rh at 4.47 Å (176°), all parallel.", "This is the lowest state found from 21 collinear starts. The list's distances and energies, per Ni or Rh atom, are from rougher runs with fewer k-points, on the structure relaxed from parallel spins. With the two compared states relaxed and with the full k-points, this state lies 2.2 meV per Ni or Rh atom below parallel spins. The list leaves out further states, from +0.9 up.", "The electrons with a U may settle in several states, and this is the lowest that a search found in this cell. The orbitals with a U have less symmetry than the starting structure, and the atoms were free to follow. A run that starts from free atoms' orbitals, with high parallel spins, ends instead in a metal. That lies 12 meV per atom above the lowest state that a search of the orbitals finds, with both on a starting guess that a learned potential had relaxed and DFT hadn't.", "The crystal has moments on Rh, which has no U, and in our tests on such compounds so narrow a gap in r²SCAN+U was typically a seventh of HSE06's.", "The ground state leaves out spin–orbit coupling, which is strong on Rh, and can change or remove the moments, and with them the order and any gap."]}}